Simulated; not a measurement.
{"formula": "AgSb2O6", "space_group": "C2/m", "property": "band gap", "method": {"name": "HSE06, without phonons or spin–orbit coupling", "program": "dft", "known_error": "We have no test on such magnets, and in our tests on 44 magnetic insulators of 3d metals HSE06 missed the measured gap by 0.7 eV on average."}, "notes": ["Whether the gap is direct is judged in the zone of the magnetic cell, which is twice as large as the crystal's primitive cell and folds its bands.", "HSE06 with spin–orbit coupling isn't set up here for magnets.", "Spin–orbit coupling, which is left out, may change this gap.", "The remaining notes are on the crystal's structure and ground state.", "r²SCAN can choose the wrong magnetic order, or give one to a crystal that really has none."], "caution": "The crystal's structure or ground state is in some doubt; see the notes after the results.", "structure": {"cell": {"a": 5.233, "b": 9.238, "c": 4.783, "beta": 95.48}, "sites": [["Ag", "2a", 0, 0, 0], ["Sb", "4h", 0, 0.3312, 0.5], ["O", "4i", 0.3483, 0, 0.2752], ["O", "8j", 0.2029, 0.183, 0.7258]], "relaxed_in": "r²SCAN", "starting_structure": "a calculated one, made by putting other elements into a structure from the Materials Project or the Crystallography Open Database and relaxing it with the learned potential PET-OMat"}, "values": {"band_gap_eV": 1.46, "gap_type": "indirect", "least_direct_gap_eV": 1.83, "band_gap_with_spin_orbit_eV": null, "sizes_of_the_largest_moments_within_atomic_spheres_μB": {"Ag": 0.56}}, "ground_state": {"method": "r²SCAN", "program": "dft", "energy_above_hull_meV_per_atom": 31, "band_gap_eV": 0.2, "band_gap_with_spin_orbit_eV": 0.2, "magnetic_order": "antiferromagnetic", "kind_of_order_is_decided_in_this_method": false}, "notes_on_the_results": {"notes": ["The remaining notes are on the crystal's structure and ground state.", "The crystal's relaxation began in space group P-31m with 9 atoms in the primitive cell, and didn't keep that symmetry.", "The magnetic order is undecided, since the states that were compared may fill their orbitals differently.", "Against the structure on which the magnetic orders were first compared, the lowest one's relaxation strains the crystal by up to 5.1% and shifts atoms by up to 0.11 Å."]}, "run_times": {"this_property": ["HSE06 single point with band energies, 2 runs (18 atoms, 36 k-points, spin-polarised): 45 s (bands at 6 k-points) and 50 s (bands at 5 k-points) on 16 vCPUs (AMD EPYC)."]}}